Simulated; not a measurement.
{"formula": "NH4CsF2", "space_group": "Pnma", "property": "point defect", "of": {"defect": "C on N's site"}, "method": {"name": "r²SCAN supercell at one k-point, searched from several starting structures in PBEsol, corrected for its size, and set against HSE06's band edges", "program": "VASP 6.6.1, with our DFT code for the band edges and the permittivity, and pydefect 0.10.1 for the correction", "known_error": "Twenty-four acceptors' levels were 0.26 eV from measured ones on average, and mostly too deep; formation energies were 0.5 eV off for Schottky and Frenkel pairs, nearly all in halides, and a like calculation of neutral oxygen vacancies was 0.8 eV off."}, "notes": ["Charges from +3 to −1 were calculated, in a supercell of 128 atoms whose images lie 11.0 Å apart. There, at one mean-value k-point, away from Γ, VASP relaxed 16 defect structures with PBEsol, and then, with r²SCAN, the best at each charge that the defect held. A relaxation stops, often at its first step in the second functional, once it is predicted to gain under 4 meV more in the first or 8 meV in the second, and that gain is counted. One that runs out of steps may have up to 50 meV left. The size correction (after Kumagai and Oba) uses a static permittivity of 6.5 to 9.2 by axis.", "Only the nearest neighbours are listed, so longer bonds may be left out.", "The remaining notes are on the crystal's structure and ground state.", "The gap in r²SCAN is typically 20 to 30% too narrow, by our tests."], "caution": "Some of these results are doubtful; see the notes after them.", "values": {"stable_charges": null, "transition_levels": null, "formation_energy_with_fermi_level_at_valence_band_top_eV": null, "formation_energy_with_fermi_level_in_mid_gap_eV": null}, "structure": {"cell": {"a": 7.189, "b": 4.139, "c": 13.622}, "sites": [["Cs", "4c", 0.1084, 0.25, 0.1444], ["N", "4c", 0.3574, 0.25, 0.8934], ["H", "4c", 0.2658, 0.25, 0.8331], ["H", "4c", 0.4895, 0.25, 0.8639], ["H", "8d", 0.1698, 0.545, 0.4361], ["F", "4c", 0.1365, 0.25, 0.7398], ["F", "4c", 0.2593, 0.25, 0.4984]], "relaxed_in": "r²SCAN", "starting_structure": "a calculated one from the Materials Project"}, "ground_state": {"method": "r²SCAN", "program": "our DFT code", "energy_above_hull_meV_per_atom": 0, "magnetic_order": "none"}, "notes_on_the_results": {"notes": ["The band edges are HSE06's, by our DFT code, 7.7 eV apart. Aligned by the mean electrostatic potential, HSE06's valence-band top lies 0.97 eV below r²SCAN's, and its conduction-band bottom 0.28 eV above r²SCAN's, whose gap is 6.46 eV with the supercell's settings. Unless it is said below, a deep level stays put while those edges move, so its depth changes by that edge's shift.", "The defect's levels aren't settled, since at a charge of +3 and +1 a run didn't finish or didn't settle.", "The study goes on without counting those runs of the defect, so none of the numbers below is settled. That leaves no calculated state at a charge of +3, though one there may be stable. It may lie far lower, so any formation energy below may be far too high, and any charge beyond those that were calculated is a guess. As the Fermi level rises through the gap, the defect's charge goes from +1 to −1. (+1/−1) lies 3.77 eV above the valence-band top and 3.95 eV below the conduction-band bottom. It takes more than one electron at once (negative U), and there the charge 0 lies 1.10 eV higher. A missing state could only deepen the acceptor level.", "At a charge of −1, it has 4 H at 1.09 Å, where N had 4 H at 1.04 Å, and lies 0.4 Å off the site. At a charge of +1, it has 3 H at 1.09 Å, where N had 4 H at 1.04 Å (of which 1 H is now 2.72 Å away), and lies 1.1 Å off the site, and 3 H atoms have moved 1.1 to 1.3 Å off their sites.", "Formation energy, not settled: 1.99 eV with the Fermi level in mid-gap (−1.68 eV at the valence-band top and −1.87 eV at the conduction-band bottom), with chemical potentials, counted from the elements at 0 K, of −0.38 eV for C and −1.03 eV for N, in equilibrium with N₂ gas at 1000 K and 1 bar, solid CH₄ from the Materials Project and solid CsHF₂ from the Materials Project. By these energies the crystal can't form from F₂, H₂ and N₂ at 1000 K and 1 bar (−1.09 eV for F, −0.71 eV for H and −1.03 eV for N), so the growth that needs the least of those gases is taken, whether or not it is the best. Where the energy is below zero, the defect would form until it had moved the Fermi level.", "At a charge of +3 and +1 at least one starting structure didn't settle, or rearranged the whole cell, and is left out."]}, "run_times": {"this_property": ["Our DFT code, r²SCAN single point (32 atoms, 24 k-points): 13 s on 4 vCPUs (AMD EPYC).", "Our DFT code, r²SCAN single point (32 atoms, 96 k-points): 8 s on 16 vCPUs (AMD EPYC).", "Our DFT code, HSE06 single point with band energies (32 atoms, 18 k-points, bands at 1 k-point): 39 s on 16 vCPUs (AMD EPYC).", "Our DFT code, r²SCAN single point with band energies (32 atoms, 48 k-points, bands at 4 k-points): 22 s on 4 vCPUs (AMD EPYC).", "Our DFT code, r²SCAN DFPT Γ-point phonons, permittivity and Born charges with their ground state (32 atoms, 24 k-points, further k-points of its own for the field's response): 57 s on 16 vCPUs (AMD EPYC).", "pydefect, finite-size charge corrections, 12 runs: 2 to 3 s each on 4 vCPUs, summing to 30 s.", "Its runs, timed or not, include those on the perfect crystal, and any on an element, but not those behind its hull of competing phases."]}}